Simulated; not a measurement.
{"formula": "GeSb4S7", "space_group": "P2_1/m", "property": "point defect", "of": {"defect": "Te on Sb's site", "site": ["Sb", "2e", 0.4245, 0.25, 0.8759]}, "method": {"name": "HSE06 supercell at one k-point, with the atoms held where r²SCAN+rVV10 left them after a search in PBEsol, and corrected for its size", "program": "VASP 6.6.1, with our DFT code for the band gap and the permittivities, and pydefect 0.10.1 for the correction", "known_error": "Twenty donors' levels were 0.13 eV from measured ones on average, but the eight deeper than 0.1 eV were 0.3 off and the worst 1.2."}, "notes": ["Charges from +1 to −1 were calculated, in a supercell of 72 atoms whose images lie 11.3 Å apart. There, at one mean-value k-point, away from Γ, VASP relaxed 13 defect structures with PBEsol, and then, with r²SCAN+rVV10, the best at each charge that the defect held. A relaxation stops, often at its first step in the second functional, once it is predicted to gain under 4 meV more in the first or 8 meV in the second, and that gain is counted. One that runs out of steps may have up to 50 meV left. The size correction (after Kumagai and Oba) uses a static permittivity of 11 to 90 by axis. Of three sites it is on the one that is lowest at a charge of +1, by 0.02 and 0.17 eV in PBEsol. Its other charges were started only there, and on another site its levels may differ. Of the four sites that Sb has, only three were calculated.", "Only the nearest neighbours are listed, so longer bonds may be left out.", "The remaining notes are on the crystal's structure and ground state.", "The gap in r²SCAN+rVV10 is typically 20 to 30% too narrow, by our tests."], "caution": "The crystal's structure or ground state is in some doubt; see the notes after the results.", "values": {"host_band_gap_eV": 1.63, "stable_charges": [1, -1], "transition_levels": [{"charges": "+1/-1", "above_valence_band_eV": 1.22, "below_conduction_band_eV": 0.41}]}, "structure": {"cell": {"a": 11.343, "b": 3.814, "c": 13.97, "beta": 104.97}, "sites": [["Ge", "2e", 0.1377, 0.25, 0.2924], ["Sb", "2e", 0.4245, 0.25, 0.8759], ["Sb", "2e", 0.555, 0.25, 0.613], ["Sb", "2e", 0.8378, 0.25, 0.0272], ["Sb", "2e", 0.8479, 0.25, 0.4515], ["S", "2e", 0.0099, 0.25, 0.6088], ["S", "2e", 0.026, 0.25, 0.8923], ["S", "2e", 0.261, 0.25, 0.4617], ["S", "2e", 0.3926, 0.25, 0.0434], ["S", "2e", 0.5409, 0.25, 0.3172], ["S", "2e", 0.7386, 0.25, 0.7524], ["S", "2e", 0.7467, 0.25, 0.1744]], "relaxed_in": "r²SCAN+rVV10", "starting_structure": "a guess, made by putting other elements into another crystal's structure, and relaxing or resizing it with learned potentials"}, "ground_state": {"method": "r²SCAN+rVV10", "program": "our DFT code", "energy_above_hull_meV_per_atom": 25, "magnetic_order": "none"}, "notes_on_the_results": {"notes": ["VASP then ran HSE06 on three of the defect's structures and on the perfect cell, with the atoms held. Those are the states that were stable in r²SCAN or might become so, and the hybrid hasn't tested any other charge. The valence-band top is the perfect cell's highest level, moved by r²SCAN's step from its k-point to the true top, and the gap of 1.6 eV is HSE06's by our DFT code. These values leave out spin–orbit coupling, which narrows the ground state's gap by 0.03 eV.", "As the Fermi level rises through the gap, the defect's charge goes from +1 to −1. (+1/−1) lies 1.22 eV above the valence-band top and 0.41 eV below the conduction-band bottom. It takes more than one electron at once (negative U), and there the charge 0 lies 0.31 eV higher.", "Counting from the valence-band top, the study from r²SCAN+rVV10's energies, in the same gap, has (+1/−1) at 1.21 eV.", "At a charge of +1, it has 5 S at 2.38 to 2.81 Å, where Sb had 5 S at 2.46 to 2.83 Å. At a charge of −1, it has 3 S at 2.41 to 2.84 Å, where Sb had 5 S at 2.46 to 2.83 Å (of which 2 S are now 3.20 to 3.30 Å away), and lies 0.6 Å off the site, and one S atom has moved 0.8 Å away from the defect's site.", "The remaining notes are on the crystal's structure and ground state.", "Learned potentials relaxed some other structures of this formula and put them higher, and DFT didn't calculate them, so one may still be lower."]}, "run_times": {"this_property": ["Our DFT code, r²SCAN single point (24 atoms, 18 k-points): 16 s on 4 vCPUs (AMD EPYC).", "Our DFT code, r²SCAN single point (24 atoms, 72 k-points): 10 s on 16 vCPUs (AMD EPYC).", "Our DFT code, r²SCAN single point with band energies, 3 runs (24 atoms): from 12 s (42 k-points, bands at 4 k-points) to 15 s (18 k-points, bands at 26 k-points) on 16 vCPUs (AMD EPYC), summing to 42 s.", "Our DFT code, HSE06 single point with band energies (24 atoms, 30 k-points, bands at 4 k-points): 5.1 min on 32 vCPUs (AMD EPYC).", "Our DFT code, r²SCAN DFPT Γ-point phonons, permittivity and Born charges with their ground state (24 atoms, 42 k-points, further k-points of its own for the field's response): 3.6 min on 16 vCPUs (AMD EPYC).", "Our DFT code, r²SCAN DFPT Γ-point phonons with their ground state (24 atoms, 160 k-points): 11 min on 16 vCPUs (AMD EPYC).", "pydefect, finite-size charge corrections, 14 runs: 2 to 4 s each on 4 vCPUs (Intel Xeon), summing to 37 s.", "Its runs, timed or not, include those on the perfect crystal, and the semilocal search for the defect's structures."]}}